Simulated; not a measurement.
{"formula": "ZrP2", "space_group": "Pnma", "property": "Seebeck coefficient against doping and temperature", "of": {"carriers": "holes"}, "method": {"name": "Boltzmann equation at a constant relaxation time, on r²SCAN's bands with spin–orbit coupling", "program": "The DFT code and BoltzTraP2 26.3.1", "known_error": "In our tests on six undoped semimetals at 300 K, it had the wrong sign in four, and missed the measured coefficients by 9 to 177 μV/K. In later tests with the DFT code on ScAs and WSi₂, whose bands overlap by over 1 eV, it had the right signs, and missed their small coefficients by up to 7 μV/K. Our only test on a doped crystal whose bands overlap by over 0.1 eV in r²SCAN was Cu₃SbSe₄, which is really a semiconductor, and there it missed measured coefficients by up to 340 μV/K. Our checks add no k-points between the lines that a note describes, so a value can occasionally be off by several times what they show, above all where many bands cross near an edge, as in a supercell."}, "notes": ["Each mass is that of one parabolic band with as many holes and the same conductivity or Seebeck coefficient. Those are of the holes alone, and count the undoped crystal's own among them.", "The values without an axis are for grains of all orientations side by side.", "While one sign of carrier conducts, the coefficient depends on how the relaxation time changes with energy, and not on its length. The second set of values has scattering in proportion to the density of states, which in doped crystals missed measurements by more, nearly always falling short, and sometimes had the wrong sign. Among undoped semimetals it had the measured sign in CoSi, NbP, NbAs, TaAs and ScAs, but on r²SCAN's bands not in Fe₂VAl.", "Doping only moves the Fermi level in the static crystal's bands, which is crude at 10²¹ per cm³. Phonon drag and polarons are left out, and whether the crystal can be so doped or so heated isn't calculated."], "caution": "Some of these results are doubtful; see the notes after them.", "values": {"net_doping_per_cm3": [1e+18, 1e+19, 1e+20, 1e+21], "seebeck_coefficient_microvolt_per_K": {"300 K": [-2, -2, -3, -2], "600 K": [-8, -8, -8, -1], "900 K": [-14, -14, -13, 2]}, "seebeck_coefficient_with_scattering_by_density_of_states_microvolt_per_K": {"300 K": [9, 9, 6, -7], "600 K": [10, 10, 8, 4], "900 K": [12, 12, 12, 12]}, "seebeck_coefficient_by_axis_microvolt_per_K": {"a": {"300 K": [-17, -17, -18, -27], "600 K": [-33, -33, -34, -39], "900 K": [-45, -45, -45, -40]}, "b": {"300 K": [19, 18, 17, 9], "600 K": [24, 24, 24, 19], "900 K": [21, 21, 22, 28]}, "c": {"300 K": [null, null, null, 8], "600 K": [-20, -20, -18, 7], "900 K": [-24, -24, -22, 2]}}, "conductivity_over_relaxation_time_1e18_per_ohm_m_s": {"300 K": [100, 100, 100, 97], "600 K": [100, 100, 100, 99], "900 K": [110, 110, 110, 100]}, "conductivity_over_relaxation_time_by_axis_1e18_per_ohm_m_s": {"a": {"300 K": [140, 140, 130, 89], "600 K": [130, 130, 130, 92], "900 K": [130, 130, 130, 99]}, "b": {"300 K": [120, 120, 130, 160], "600 K": [130, 130, 130, 160], "900 K": [130, 130, 130, 160]}, "c": {"300 K": [null, null, null, 44], "600 K": [51, 51, 50, 47], "900 K": [53, 53, 52, 50]}}, "undoped_seebeck_coefficient_microvolt_per_K": {"300 K": -2, "600 K": -8, "900 K": -14}, "undoped_seebeck_coefficient_with_scattering_by_density_of_states_microvolt_per_K": {"300 K": 10, "600 K": 10, "900 K": 12}, "undoped_seebeck_coefficient_by_axis_microvolt_per_K": {"a": {"300 K": -17, "600 K": -33, "900 K": -45}, "b": {"300 K": 19, "600 K": 24, "900 K": 21}, "c": {"300 K": null, "600 K": -20, "900 K": -24}}, "undoped_conductivity_over_relaxation_time_1e18_per_ohm_m_s": {"300 K": 100, "600 K": 100, "900 K": 110}, "undoped_conductivity_over_relaxation_time_by_axis_1e18_per_ohm_m_s": {"a": {"300 K": 140, "600 K": 130, "900 K": 130}, "b": {"300 K": 120, "600 K": 130, "900 K": 130}, "c": {"300 K": null, "600 K": 51, "900 K": 53}}, "undoped_carriers_of_each_sign_per_cm3": {"300 K": 5.3e+20, "600 K": 5.9e+20, "900 K": 6.8e+20}, "fermi_level_below_the_valence_band_top_eV": {"300 K": [0.29, 0.29, 0.3, 0.43], "600 K": [0.29, 0.29, 0.31, 0.43], "900 K": [0.3, 0.3, 0.31, 0.43]}, "conductivity_mass_in_electron_masses": {"300 K": [0.26, 0.26, 0.27, 0.39], "600 K": [0.29, 0.29, 0.3, 0.41], "900 K": [0.33, 0.33, 0.34, 0.44]}, "seebeck_mass_in_electron_masses": {"300 K": [0.51, 0.51, 0.49, 0.48], "600 K": [0.54, 0.54, 0.53, 0.52], "900 K": [0.57, 0.57, 0.57, 0.58]}, "highest_power_factor_over_relaxation_time_1e10_W_per_m_K2_s": {"900 K": null}, "doping_at_that_power_factor_per_cm3": {"900 K": null}, "seebeck_coefficient_at_that_power_factor_microvolt_per_K": {"900 K": null}, "overlap_of_these_bands_eV": 0.55}, "structure": {"cell": {"a": 6.516, "b": 3.526, "c": 8.794}, "sites": [["Zr", "4c", 0.2186, 0.25, 0.1623], ["P", "4c", 0.097, 0.25, 0.8545], ["P", "4c", 0.108, 0.25, 0.4606]], "relaxed_in": "r²SCAN", "starting_structure": "a measured one from the Crystallography Open Database"}, "ground_state": {"method": "r²SCAN", "program": "dft", "energy_above_hull_meV_per_atom": 0, "magnetic_order": "none"}, "notes_on_the_results": {"notes": ["The undoped crystal's own electrons and holes change the coefficient by 10 μV/K or more up to 10²¹ per cm³ at 300 K, up to 10²¹ at 600 K and up to 10²¹ at 900 K, and the second set's often at heavier doping and lower temperature too. Those values, of which some even have their sign reversed, hang on the overlap, and on giving electrons and holes the same relaxation time. r²SCAN can close a real gap. HSE06 gives these bands no gap.", "The bands have an overlap of 0.55 eV, against an overlap of 0.53 eV without spin–orbit coupling. A narrow gap or an overlap can change much with the method, and these results with it.", "Within 0.3 eV of their top, the valence bands have maxima at a point near k = (0.33, 0, 0.29) (4 valleys). Here k is in the reciprocal axes of the conventional cell. Valleys with a barrier of under 15 meV between them count as one. Where two bands cross, the interpolation can make the crossing look like a valley.", "The sums count the calculated bands' states within 1.2 eV of the band edges, with BoltzTraP2's limit on the Fermi function's argument (fd._FD_XMAX) set to 60. For the second set, our script finds the mean squared velocity at each energy in bins of 0.005 meV, on up to eight randomly shifted k-meshes.", "BoltzTraP2 interpolated the bands from 1,692 k-points that symmetry leaves distinct, and misses further points near the edges by about 3 meV. The crystal's lattice planes lie up to 8.8 Å apart, so each k-point near a band edge was put on a line of 12 across the zone, at right angles to those planes. As a check, the sums were repeated with lines of half as many, and with a Fourier series that is smoother from one line to the next, and on a coarser mesh of the interpolated bands, each time with other random shifts. That changes the given tables of Seebeck coefficients and conductivities by 4% or less, with a coefficient's size taken as at least 86 μV/K and at most 500. Any that it changes by over 5%, or doesn't give, is null, as is an axis's coefficient wherever its conductivity is. So is any mass or power factor that rests on one, or itself changes by over 10%, or whose best doping isn't settled.", "If the real crystal has a gap, even HSE06 may leave it too narrow or closed, since the structure was relaxed without one, which can move the bonds that set it.", "The undoped values hang on the overlap, and the coefficient above all on the assumption that electrons and holes have the same relaxation time. At 300, 600 and 900 K the two sets disagree even in its sign, so the bands alone don't settle it.", "The highest power factor is sought among the dopings of 10¹⁷ to 10²¹ per cm³ that give the coefficient the carriers' own sign, and leave the Fermi level within 0.5 eV of the overlap. At 300 and 600 K there is no such doping."]}, "run_times": {"this_property": ["r²SCAN+SOC single point with band energies, 4 runs (12 atoms, 270 k-points): from 20 s (bands at 46 k-points) to 38 s (bands at 158 k-points) on 16 vCPUs (AMD EPYC), summing to 2.2 min.", "r²SCAN+SOC single point with band energies, 5 runs (12 atoms, 270 k-points): from 84 s (bands at 204 k-points) to 1.8 min (bands at 203 k-points) on 16 vCPUs (Intel Xeon), summing to 7.6 min.", "BoltzTraP2, band interpolation and Boltzmann transport, 4 runs (12 atoms, 14 bands): from 43 s to 98 s (both of those: 1,692 irreducible k-points) on 4 vCPUs (AMD EPYC), summing to 4.6 min.", "BoltzTraP2, band interpolation and search for valleys (12 atoms, 14 bands, 679 irreducible k-points): 16 s on 4 vCPUs (Intel Xeon).", "Together these used 2.9 vCPU-hours."]}}